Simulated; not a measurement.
{"formula": "AcInO2Se", "space_group": "P2_1/m", "property": "band gap", "method": {"name": "HSE06, without phonons or spin–orbit coupling, but for the values that name the coupling", "program": "dft", "known_error": "In our tests on 150 semiconductors to which it gave 1 to 4 eV, HSE06 missed the measured gap by 0.3 eV on average, and was up to about 1 eV too narrow in ionic ones."}, "notes": ["The change that spin–orbit coupling makes to the gap is from HSE06 made self-consistent with it.", "In our tests on 16 gaps under 4 eV, HSE06 with the coupling was 0.2 eV narrower than measured on average, and it can be 1 eV narrower in an ionic crystal.", "Coordinates of k are in the reciprocal axes of the conventional cell."], "structure": {"cell": {"a": 6.812, "b": 4.307, "c": 7.854, "beta": 93.58}, "sites": [["In", "2e", 0.1014, 0.25, 0.1403], ["Ac", "2e", 0.2182, 0.25, 0.6195], ["O", "2e", 0.0112, 0.25, 0.8805], ["O", "2e", 0.9572, 0.25, 0.3742], ["Se", "2e", 0.4527, 0.25, 0.2624]], "relaxed_in": "r²SCAN", "starting_structure": "a calculated one from the Alexandria database"}, "values": {"band_gap_eV": 2.56, "gap_type": "indirect", "valence_top_at": "zone-boundary point k = (0.5, 0, 0)", "conduction_bottom_at": "Γ", "least_direct_gap_eV": 2.68, "least_direct_gap_at": "Γ", "band_gap_with_spin_orbit_eV": 2.5, "least_direct_gap_with_spin_orbit_eV": 2.61}, "ground_state": {"method": "r²SCAN", "program": "dft", "energy_above_hull_meV_per_atom": 55, "band_gap_eV": 1.99, "band_gap_with_spin_orbit_eV": 1.95, "magnetic_order": "none"}, "run_times": {"this_property": ["HSE06 single point with band energies, 2 runs (10 atoms): 8 s (18 k-points, bands at 1 k-point) and 13 s (48 k-points, bands at 3 k-points) on 16 vCPUs (AMD EPYC).", "HSE06+SOC single point with band energies (10 atoms, 18 k-points, bands at 1 k-point): 8.3 min on 32 vCPUs (Intel Xeon).", "Together these used 4.5 vCPU-hours."]}}